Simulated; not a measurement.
{"formula": "GeIrSe", "space_group": "P2_1", "property": "point defect", "of": {"defect": "Sb on Se's site", "site": ["Se", "2a", 0.1539, 0.7529, 0.6243]}, "method": {"name": "HSE06 supercell at one k-point, with the atoms held where r²SCAN left them after a search in PBEsol, and corrected for its size", "program": "VASP 6.6.1, with our DFT code for the band gap and the permittivities, and pydefect 0.10.1 for the correction"}, "notes": ["Charges from +1 to −1 were calculated, in a supercell of 72 atoms whose images lie 11.5 Å apart. There, at one mean-value k-point, away from Γ, VASP relaxed nine defect structures with PBEsol, and then, with r²SCAN, the best at each charge that the defect held. A relaxation stops, often at its first step in the second functional, once it is predicted to gain under 4 meV more in the first or 8 meV in the second, and that gain is counted. One that runs out of steps may have up to 50 meV left. The size correction (after Kumagai and Oba) uses a static permittivity of 24 to 25 by axis. Of two sites it is on the one that is lowest at a charge of −1, by 0.51 eV in PBEsol. Its other charges were started only there, and on another site its levels may differ.", "This method can miss carriers that trap themselves on low-spin Co in its oxides, so it may miss one on Ir here, and a shallow level may in truth be deep.", "Only the nearest neighbours are listed, so longer bonds may be left out.", "A shallow level's depth isn't the hybrid's own, since the model takes its mass and permittivity from the study in r²SCAN.", "The remaining notes are on the crystal's structure and ground state.", "With spin–orbit coupling a gap in r²SCAN is usually too narrow, so it needn't be nearer the real one than the gap without."], "caution": "Some of these results are doubtful; see the notes after them.", "values": {"host_band_gap_eV": 1.35, "stable_charges": [0, -1], "transition_levels": [{"charges": "0/-1", "above_valence_band_eV": 0.01, "below_conduction_band_eV": 1.34, "kind": "shallow acceptor"}]}, "structure": {"cell": {"a": 6.167, "b": 6.13, "c": 6.267, "beta": 113.92}, "sites": [["Ge", "2a", 0.1481, 0, 0.1285], ["Ge", "2a", 0.345, 0.494, 0.4279], ["Ir", "2a", 0.2708, 0.139, 0.5432], ["Ir", "2a", 0.2771, 0.64, 0.0442], ["Se", "2a", 0.1539, 0.7529, 0.6243], ["Se", "2a", 0.3368, 0.2591, 0.9382]], "relaxed_in": "r²SCAN", "starting_structure": "a calculated one from the Alexandria database"}, "ground_state": {"method": "r²SCAN", "program": "our DFT code", "energy_above_hull_meV_per_atom": 43, "magnetic_order": "none"}, "notes_on_the_results": {"notes": ["VASP then ran HSE06 on two of the defect's structures and on the perfect cell, with the atoms held. Those are the states that were stable in r²SCAN or might become so, and the hybrid hasn't tested any other charge. The valence-band top is the perfect cell's highest level, moved by r²SCAN's step from its k-point to the true top, and the gap of 1.4 eV is HSE06's by our DFT code. These values leave out spin–orbit coupling, which narrows the ground state's gap by 0.14 eV.", "As the Fermi level rises through the gap, the defect's charge goes from 0 to −1. (0/−1) is shallow: no deeper state of its hole was found, and a hydrogen-like model with a calculated band mass of 0.63 free-electron masses binds it by roughly 0.015 eV. No positive state was found to be stable in the gap.", "Counting from the valence-band top, the study from r²SCAN's energies, in the same gap, has (0/−1) shallow, about 0.015 eV from the valence-band top by a hydrogen-like model.", "At a charge of −1, it has 3 Ir at 2.59 to 2.63 Å and 1 Ge at 2.60 Å, where Se had 3 Ir at 2.49 to 2.58 Å and 1 Ge at 2.57 Å.", "In HSE06 some of the charge is in a band at a charge of 0, so that state is left out.", "These further numbers aren't settled. A state at a charge of 0 isn't counted, since some of the charge is in a band. If it is counted, then by HSE06's own states, at 0 and −1, (0/−1) lies 0.23 eV above the valence-band top. The energy of so spread a hole depends on the cell. At its one k-point, the perfect crystal's highest filled level lies 0.05 eV below the valence-band top, and the hole gains up to 0.10 eV by exchange with itself.", "The remaining notes are on the crystal's structure and ground state.", "The crystal lies 43 meV per atom above another structure of this formula, one built by analogy with a form of IrGeAs, in space group P2_1/c.", "At its size, the gap in r²SCAN is typically 20 to 40% too narrow, by our tests, and can be under half the real one."], "on_the_method": {"known_error": "Only two deep acceptors' levels were checked, which were 0.06 and 0.13 eV deeper than measured."}}, "run_times": {"this_property": ["Our DFT code, r²SCAN single point (12 atoms, 48 k-points): 11 s on 4 vCPUs (AMD EPYC).", "Our DFT code, HSE06 single point with band energies (12 atoms, 72 k-points, bands at 7 k-points): 3.8 min on 16 vCPUs (AMD EPYC).", "Our DFT code, r²SCAN single point with band energies (12 atoms, 96 k-points, bands at 4 k-points): 20 s on 4 vCPUs (AMD EPYC).", "Our DFT code, r²SCAN DFPT Γ-point phonons, permittivity and Born charges with their ground state (12 atoms, 5×5×5 k-mesh, further k-points of its own for the field's response): 2.1 min on 16 vCPUs (AMD EPYC).", "pydefect, finite-size charge corrections, 9 runs: 2 to 4 s each on 4 vCPUs (AMD EPYC), summing to 25 s.", "Its runs, timed or not, include those on the perfect crystal, and the semilocal search for the defect's structures."]}}